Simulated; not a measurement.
{"formula": "La2Ga3Si2", "space_group": "C2/m", "property": "orbital make-up of the electronic states", "method": {"name": "r²SCAN, with Löwdin's projections of the states", "program": "our DFT code", "known_error": "In our tests on 61 crystals, our DFT code and VASP agreed within 0.05 eV on a centre and 1 point on a share nine times in ten, but another choice of orbitals often changes a share by 10 to 60% of itself, and typically moves a centre by 0.1 eV, or by 0.3 for an early metal's d and 0.7 for a metal's p."}, "notes": ["Our DFT code projects the states on free atoms' orbitals, made orthogonal by Löwdin's method, and our own script averages over energy, so counts and shares are approximate.", "A shell's centre is the mean energy of the middle 80% of its filled states, over all its element's atoms, and its marks are the means around their 10% and 90% points. Its count includes its share of the bonds, so a formally empty shell has one too.", "Energies are from the Fermi level, and states are counted down to −12 eV, or −17 for La 5d, Ga 4s, Ga 4p and Si 3p. A shell may have gaps between its marks, so its centre is a mean and needn't be a level. Weight in a distant band can pull a mark far out, and the centre too.", "Densities of states are of both spins, and are converged to about 5%, except beside narrow peaks and in dips. Those at the Fermi level are averaged over about 0.1 eV, so beside a steep edge they take in its tail.", "The rest of the states lies in shells that aren't named, such as most elements' outer s, or in no orbital, as between the atoms. Most metals' empty p shells aren't projected on, so their neighbours' counts and shares take in part of that weight.", "The d shell of La is wide enough to take in part of the neighbours' states, so its weight in the filled states and at the Fermi level can be too high.", "The f shell of La is empty in the free atom, so its count is mixed in from other states, and its weight in the filled states and at the Fermi level depends much on the projection."], "caution": "The crystal's structure or ground state is in some doubt; see the notes after the results.", "values": {"filled_shells": {"La 5d": {"electrons_per_atom": 2.4, "centre_eV": -2.33, "lower_mark_eV": -7.2, "upper_mark_eV": -0.4}, "La 4f": {"electrons_per_atom": 0.2, "centre_eV": -1.72, "lower_mark_eV": -5.4, "upper_mark_eV": -0.2}, "Ga 4s": {"electrons_per_atom": 1.2, "centre_eV": -5.64, "lower_mark_eV": -8.8, "upper_mark_eV": -1.6}, "Ga 4p": {"electrons_per_atom": 1.8, "centre_eV": -2.9, "lower_mark_eV": -8.5, "upper_mark_eV": -0.6}, "Si 3p": {"electrons_per_atom": 2.7, "centre_eV": -3.13, "lower_mark_eV": -7.4, "upper_mark_eV": -0.9}}, "states_at_the_fermi_level_per_eV_per_atom": 0.34, "mean_states_per_eV_per_atom_in_ranges_from_the_fermi_level": {"−1.5 to 0 eV": 0.55, "−0.3 to 0 eV": 0.43, "0 to 0.3 eV": 0.32, "0 to 1.5 eV": 0.48}, "shares_at_the_fermi_level_percent": {"La 5d": 38, "Ga 4p": 27, "Si 3p": 16, "Ga 4s": 7, "La 4f": 6, "the rest": 6}, "states_at_the_fermi_level_per_eV_per_atom_of_its_element": {"La 5d": 0.45, "La 4f": 0.072, "Ga 4s": 0.056, "Ga 4p": 0.21, "Si 3p": 0.18}}, "structure": {"cell": {"a": 10.876, "b": 4.252, "c": 6.801, "beta": 102.44}, "sites": [["La", "4i", 0.3769, 0, 0.6854], ["Ga", "2a", 0, 0, 0], ["Ga", "4i", 0.3098, 0, 0.1466], ["Si", "4i", 0.0861, 0, 0.6386]], "relaxed_in": "r²SCAN", "starting_structure": "a calculated one from the Alexandria database"}, "ground_state": {"method": "r²SCAN", "program": "our DFT code", "energy_above_hull_meV_per_atom": 174, "magnetic_order": "none"}, "notes_on_the_results": {"notes": ["Within 1.5 eV of the Fermi level the density of states, per eV and atom and averaged over about 0.1 eV, is highest (0.75) at +1.40 eV. Within 1.5 eV of the Fermi level it is lowest (0.31) at +0.25 eV.", "The remaining notes are on the crystal's structure and ground state.", "Started from a learned potential's guess instead, DFT relaxes the crystal into another form, with space group C2/m and 22.27 Å³ per atom, which is 64 meV per atom lower, and which the energy above the hull doesn't count."]}, "run_times": {"this_property": ["Our DFT code, r²SCAN single point with density of states (7 atoms, 486 k-points, 2,890-point k-mesh for the density of states): 45 s on 16 vCPUs (Intel Xeon)."]}}